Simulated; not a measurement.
{"material": "amorphous Ta₆₄Ca₁₆Fe₁₁Au₉", "nominal_atomic_percent": {"Au": 9.0, "Ca": 16.0, "Fe": 11.0, "Ta": 64.0}, "how_its_cells_were_made": "The learned potential PET-OMat-S 1.0 cooled 6 melts of about 100 atoms (starting temperature 2800 to 3200 K) at 31 to 35 K/ps, with its pressure corrected to DFT's, to 45% of their starting temperature, and then to 300 K in a few ps. VASP, in r²SCAN at one k-point, with collinear spin from a ferromagnetic start, then relaxed each glass's atoms and volume at 0 K. So fast a quench leaves more disorder than a real glass has, and the composition may really crystallise or unmix.", "caution": "Some of these results are doubtful; see the notes after them.", "cell": "Number 1 of 6. One cell's values scatter about the glass's.", "atoms_in_the_cell": {"Au": 9, "Ca": 16, "Fe": 11, "Ta": 63}, "structure": {"method": "A learned potential's quench, relaxed in r²SCAN by VASP.", "cubic_cell_side_angstrom": 12.545, "positions_angstrom": {"Au": [[0.54, 9.07, 4.55], [3.64, 1.84, 1.17], [4.67, 11.65, 10.67], [2.94, 9.27, 10.82], [0.86, 10.74, 1.62], [0.68, 5.49, 2.11], [2.6, 4.62, 10.38], [1.19, 5.71, 8.23], [4.07, 11.59, 6.09]], "Ca": [[1.13, 3.38, 12.45], [3.77, 5.28, 0.95], [12.41, 9.97, 11.51], [3.23, 8.8, 5.77], [2.03, 12.52, 12.01], [1.49, 6.08, 5.09], [2.45, 12.01, 3.69], [11.6, 8.35, 2.02], [2.39, 8.06, 2.42], [0.27, 8.41, 7.75], [2.19, 11.09, 8.68], [1.21, 6.96, 11.64], [5.69, 8.34, 11.62], [2.19, 3.01, 3.5], [5.24, 9.6, 8.26], [4.04, 10.51, 1.0]], "Fe": [[11.13, 7.1, 4.82], [12.12, 12.11, 9.72], [7.63, 2.28, 2.04], [6.57, 5.78, 0.05], [9.48, 10.07, 2.21], [10.49, 7.53, 11.73], [6.65, 12.02, 6.08], [10.44, 8.73, 9.74], [8.13, 0.03, 1.89], [3.88, 3.94, 5.73], [8.87, 3.72, 3.72]], "Ta": [[5.85, 9.91, 4.43], [11.39, 5.47, 6.76], [7.39, 1.82, 7.48], [9.22, 9.55, 12.23], [7.93, 9.6, 6.53], [4.61, 0.85, 8.35], [7.61, 1.62, 4.72], [10.4, 12.14, 0.76], [0.01, 11.3, 6.14], [11.26, 6.24, 9.62], [12.44, 0.94, 1.97], [11.14, 5.62, 0.44], [11.35, 11.46, 3.54], [12.28, 1.21, 4.91], [6.69, 4.22, 5.83], [6.67, 1.12, 10.28], [5.45, 2.89, 3.19], [4.96, 1.8, 5.77], [9.7, 11.78, 10.54], [9.63, 7.56, 7.69], [10.44, 9.56, 5.39], [11.88, 0.93, 7.71], [5.28, 5.42, 10.44], [8.37, 8.24, 3.8], [11.56, 4.01, 4.09], [7.0, 10.19, 1.82], [4.18, 2.4, 10.76], [5.53, 3.6, 8.39], [9.67, 12.51, 6.15], [7.47, 3.77, 10.42], [5.97, 0.53, 0.63], [7.74, 11.78, 8.46], [7.1, 5.38, 3.07], [2.93, 3.4, 7.89], [2.13, 1.0, 6.62], [10.75, 2.96, 1.29], [10.24, 3.98, 11.02], [8.23, 7.37, 1.08], [9.94, 5.86, 2.85], [4.36, 5.92, 7.07], [6.05, 3.23, 0.2], [5.75, 0.02, 3.39], [8.94, 5.78, 5.52], [1.53, 1.62, 9.34], [11.56, 1.43, 11.23], [5.78, 7.74, 2.52], [8.32, 11.25, 4.1], [7.28, 11.28, 11.67], [8.14, 9.24, 9.55], [9.95, 1.33, 3.4], [11.9, 3.5, 8.88], [6.88, 6.47, 8.21], [9.08, 4.62, 8.3], [9.99, 2.86, 6.22], [8.48, 6.46, 10.64], [0.59, 3.33, 6.39], [8.7, 1.64, 12.18], [6.32, 7.26, 5.47], [8.52, 4.46, 0.68], [4.58, 5.56, 4.14], [9.53, 1.77, 9.19], [10.44, 10.6, 8.09], [3.27, 7.09, 9.27]]}}, "density": {"method": "The volume that VASP's r²SCAN gave after the learned potential's quench.", "known_error": "Against 31 measured amorphous metals it was 3% high on average, and its root-mean-square error in a change was 9%.", "g_per_cm3": 12.1}, "notes_on_the_results": {"caution": ["Some or all of this alloy's cells have partly unmixed, into domains about as wide as a cell. So the values can depend on the cell's size, and needn't be a uniform glass's."]}}